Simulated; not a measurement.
{"formula": "La9MgIn2", "space_group": "P4/mmm", "property": "magnetic moments under pressure", "method": {"name": "r²SCAN, from cells of slightly less and more volume with the shape and atoms relaxed, at 0 K", "program": "dft", "known_error": "In our tests of r²SCAN on three strongly magnetic metals, the net moment's fall with pressure was within 12% of the measured one in two of them, but three times too small in YFe₂, and in 29 crystals whose d ln m/d ln V was 1 or more, another meta-GGA found no magnetic order in half, and typically differed by a factor of two in the rest."}, "caution": "The crystal's structure or ground state is in some doubt; see the notes after the results.", "structure": {"cell": {"a": 5.115, "c": 15.195}, "sites": [["La", "1a", 0, 0, 0], ["La", "2e", 0, 0.5, 0.5], ["La", "2g", 0, 0, 0.3291], ["La", "4i", 0, 0.5, 0.1697], ["Mg", "1c", 0.5, 0.5, 0], ["In", "2h", 0.5, 0.5, 0.3351]], "relaxed_in": "r²SCAN", "starting_structure": "a calculated one from the Alexandria database"}, "values": {"log_moment_slope_with_log_volume": 23.2, "hydrostatic_bulk_modulus_GPa": 32.9}, "ground_state": {"method": "r²SCAN", "program": "dft", "energy_above_hull_meV_per_atom": 19, "magnetic_order": "ferrimagnetic", "kind_of_order_is_decided_in_this_method": false}, "notes_on_the_results": {"notes": ["With 2% less and more volume (steps of 0.02 in ln V), and the shape and atoms relaxed, in the same magnetic order, the pressure changes by +0.69 and −0.63 GPa, which is a bulk modulus of 32.9 GPa. Each 1% of volume changes a by 0.34% and c by 0.31%.", "The integral of the spin density's size, which is 0.16 μB per atom, changes by −55.19% when squeezed and by +37.45% when stretched, so d ln m/d ln V is 23.16. The net moment changes by −0.405 and +0.293 μB per formula unit.", "The remaining notes are on the crystal's structure and ground state.", "The magnetic order is undecided, since the lowest states are too close to rank with confidence. DFT often gives a metal weak moments that the real one lacks, so this one's may not be real."]}, "run_times": {"this_property": ["r²SCAN relaxation in a fixed cell, 6 runs (12 atoms, 256 k-points, spin-polarised): from 48 s (1 step) to 2.5 min (3 steps) on 16 vCPUs (Intel Xeon), summing to 11 min."]}}